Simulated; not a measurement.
{"formula": "SrF2", "space_group": "Fm-3m", "property": "dielectric response", "method": {"name": "r²SCAN perturbation theory, at 0 K", "program": "dft", "known_error": "In our tests against measurements, in r²SCAN, electronic permittivities of main-group and closed-shell compounds were typically 4% too high (65 crystals), and static ones under 20 were 4% off (85, mostly measured at room temperature)."}, "notes": ["The indices and the reflectance, at normal incidence, hold well below the gap and above the vibrations, and the polarisability is by Clausius and Mossotti's relation.", "The listed frequencies are harmonic, at Γ and transverse, with each degenerate set given once. Stability away from Γ wasn't calculated.", "The remaining notes are on the crystal's structure and ground state.", "The gap of a halide in r²SCAN is typically 25 to 35% too narrow, by our tests."], "values": {"static_permittivity": 6.64, "electronic_permittivity": 2.16, "ionic_permittivity": 4.48, "refractive_index": 1.47, "principal_refractive_indices": [1.469, 1.469, 1.469], "birefringence": 0.0, "reflectance_below_the_gap": 0.036, "electronic_polarisability_Å3_per_formula_unit": 3.23, "static_permittivity_tensor": [[6.64, 0, 0], [0, 6.64, 0], [0, 0, 6.64]], "electronic_permittivity_tensor": [[2.16, 0, 0], [0, 2.16, 0], [0, 0, 2.16]], "born_charges_e": [{"site": "Sr", "mean": 2.39}, {"site": "F", "mean": -1.2}], "infrared_active_frequencies_cm-1": [221], "permittivity_that_each_adds": [4.48], "other_optical_frequencies_cm-1": [288], "highest_polar_longitudinal_frequency_cm-1": 388}, "measured": ["The measured static permittivity is 6.46, at 300 K, by the method of substitution, on single crystals (Andeen et al., Journal of Applied Physics, 1971).", "The measured electronic permittivity is 2.07, on a single crystal (quoted by Rodnyi, Physics of the Solid State, 2024).", "The measured refractive index is 1.435, on a powder (Swanson et al., NBS Circular 539, 1955).", "A static permittivity can change greatly with temperature where a phonon is soft.", "An index that is measured with visible or near-infrared light lies above its long-wavelength limit, and the more so the nearer the light is to the gap.", "Measured: electronic permittivity 2.07 (fluorite, 80 K).", "Measured: highest zone-centre phonon 383 cm⁻¹ (fluorite, 300 K).", "Measured: refractive index 1.442 (at 589 nm, 298 K).", "Measured: refractive index 1.44.", "Measured: static permittivity 6.48.", "Measured: static permittivity 6.19 (fluorite, 80 K).", "Measured: static permittivity 6.2 (fluorite, 298 K).", "Measured: zone-centre LO phonon 391 cm⁻¹ (fluorite, F1u mode, infrared).", "Measured: zone-centre LO phonon 375 cm⁻¹.", "Measured: zone-centre LO phonon 374 cm⁻¹ (infrared absorption)."], "structure": {"cell": {"a": 5.791}, "sites": [["Sr", "4a", 0, 0, 0], ["F", "8c", 0.25, 0.25, 0.25]], "relaxed_in": "r²SCAN", "starting_structure": "a calculated one from the Materials Project"}, "ground_state": {"method": "r²SCAN", "program": "dft", "energy_above_hull_meV_per_atom": 0, "magnetic_order": "none"}, "notes_on_the_results": {"notes": ["The ions' part of the static permittivity comes from the vibration at 221 cm⁻¹, whose kinetic energy is 70% F and 30% Sr.", "The lowest optical vibration's kinetic energy is 70% F and 30% Sr, and the highest one's 100% F.", "The structure's symmetry forbids piezoelectricity.", "The remaining notes are on the crystal's structure and ground state.", "The crystal's relaxation began in space group Pnma with 12 atoms in the primitive cell, and ended within 0.03 Å of the higher symmetry of space group Fm-3m."]}, "run_times": {"this_property": ["r²SCAN DFPT Γ-point phonons, permittivity and Born charges with their ground state (3 atoms, 6×6×6 k-mesh, further k-points of its own for the field's response): 19 s on 4 vCPUs (Intel Xeon)."]}}